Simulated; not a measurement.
{"formula": "CsMnZrF7", "space_group": "Cmcm", "property": "effective masses", "method": {"name": "r²SCAN+U without spin–orbit coupling or phonons, as the bare bands' conductivity masses, averaged over each edge's carriers at 300 K", "program": "The DFT code and BoltzTraP2 26.3.1"}, "notes": ["A carrier's mass is the harmonic mean over directions.", "The distance to the next band is the least at one k-point, among the states within 0.1 eV of the edge.", "The masses are averaged over magnetic domains.", "The moments are held in their order, which a real crystal may have lost at 300 K. Another order, even of nearly the same energy, can halve or double a heavy mass.", "Values are capped at 50 mₑ. A heavier mass is only rough, and the interpolation's noise can make it far too light.", "These masses can depend strongly on the U, and with the same U two codes differed by a quarter in one of our tests. Real carriers in such a crystal may hop as small polarons, which are left out.", "The remaining notes are on the crystal's structure and ground state.", "In our tests on five chlorides and bromides, the gap in r²SCAN with a U was up to 1.5 eV too narrow. We have tested no fluoride, whose gap may be several eV too narrow.", "r²SCAN+U can choose the wrong magnetic order, or give one to a crystal that really has none."], "caution": "Some of these results are doubtful; see the notes after them.", "values": {"electron_mass_mₑ": 15, "electron_masses_by_direction_mₑ": {"along b": 9.9, "along c": 16, "along a": 24}, "electron_density_of_states_mass_mₑ": 8.4, "effective_density_of_conduction_states_at_300_K_per_cm3": 6.1e+20, "distance_to_the_next_conduction_band_of_its_spin_eV": 0.02, "hole_mass_mₑ": "over 50", "hole_masses_by_direction_mₑ": {"along b": "over 50", "along a": "over 50", "along c": "over 50"}, "hole_density_of_states_mass_mₑ": 26, "effective_density_of_valence_states_at_300_K_per_cm3": 3.3e+21, "distance_to_the_next_valence_band_of_its_spin_eV": 0.0}, "structure": {"cell": {"a": 6.652, "b": 11.301, "c": 8.406}, "sites": [["Cs", "4a", 0, 0, 0], ["Mn", "4c", 0, 0.3108, 0.25], ["Zr", "4c", 0, 0.6897, 0.25], ["F", "4c", 0, 0.507, 0.25], ["F", "8f", 0, 0.3037, 0.5075], ["F", "8g", 0.184, 0.843, 0.25], ["F", "8g", 0.1985, 0.1448, 0.25]], "relaxed_in": "r²SCAN+U (U = 1.7 eV on Mn)", "starting_structure": "a guess, made by putting other elements into another crystal's structure, and relaxing or resizing it with learned potentials"}, "ground_state": {"method": "r²SCAN+U", "program": "dft", "energy_above_hull_meV_per_atom": 0, "magnetic_order": "antiferromagnetic", "kind_of_order_is_decided_in_this_method": false}, "notes_on_the_results": {"notes": ["Holes: 71 mₑ along b, 110 along a and 1100 along c, with a harmonic mean of 120. Their density-of-states mass, with all bands and valleys, is 26.0 mₑ. At the edge's own wavevector, the next band of its spin lies 0.01 eV lower. Among the states within 0.1 eV of the edge, that vertical distance falls to zero.", "The magnetic cell is twice as large as the crystal's primitive cell. That folds the bands, so the next band can be the same one, brought from another wavevector.", "The remaining notes are on the crystal's structure and ground state.", "The magnetic order is undecided, since the lowest states are too close to rank with confidence.", "The gap depends on the order: in r²SCAN+U and on the same k-points, another state, with a net moment of 5.0 μB per formula unit, has a gap that is 0.28 eV narrower."], "on_the_method": {"known_error": "We have no test on magnets or on bands as narrow as its electrons' and holes', whose masses depend strongly on the functional and the U, and whose real carriers often hop as small polarons."}}, "run_times": {"this_property": ["r²SCAN+U single point with band energies, 7 runs (40 atoms, 72 k-points, spin-polarised): from 25 s (bands at 1 k-point) to 4.2 min (bands at 160 k-points) on 16 vCPUs, summing to 17 min.", "BoltzTraP2, band interpolation and Boltzmann transport (40 atoms, 24 bands, 118 irreducible k-points): 5 s on 4 vCPUs (AMD EPYC).", "Together these used 4.5 vCPU-hours."]}}